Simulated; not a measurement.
{"molecule": "RhO2", "what": "How rhodium dioxide ionises, takes up an electron and breaks into ions, in the gas", "formula": "O2Rh", "about": "Each species is calculated as one molecule in vacuum, in its lowest form found. Molecules are chosen to fill series, and some have never been made.", "series": ["The ions of MO2, in the gas", "The ions of RhOₙ, in the gas", "Ions by the loss of O from MO2, in the gas", "Ions by the loss of O from RhOₙ, in the gas"], "method": {"program": "PySCF 2.15.1, with density fitting. Our own code converges most of its orbitals, by direct minimisation, moves the atoms, and does some of its sums in a faster order.", "structures": "Relaxed in ωB97X-D3(BJ) and def2-TZVP (def2-SVP on C and H past 12 atoms), with core potentials beyond Kr, and with diffuse s and p functions for an anion. Differences of its forces gave the harmonic vibrations. Hirshfeld's charges and spins rest on spherical, spin-restricted Hartree–Fock atoms in their ground configurations, with fractional fillings.", "search": "A neutral's shapes, conformers and spins were searched with the learned potential OrbMol-v2, and then with DFT. Each ion was relaxed in its likely spins, first in def2-SVP, from the neutral's structure, from forms that the potential proposed and, with up to 8 atoms, from stretched and bent ones. It's the lowest form that any start reached, even if its bonds changed. Other isomers weren't searched for, and may lie lower.", "energies": "Differences of single points on those structures, with all electrons and scalar relativity (X2C), in x2c-TZVPPall with diffuse s, p and d functions (on H, x2c-TZVPall with a diffuse s). Each electronic state is the lowest found in ωB97X-D3(BJ), and the other methods start from it. Open shells are unrestricted, and so is a singlet where that was found to lower it. The main method is ωB97M-V, whose VV10 term is added after convergence, and B2GP-PLYP is a double hybrid. Each species has the spin that is lowest in ωB97M-V, unless all three other functionals put another lower. PBE0, and r²SCAN more so, tend to spread a hole or an extra electron too widely, which makes such ions too stable. An anion counts only if it holds its electron, in ωB97M-V and at its own structure, since the energy of one that doesn't depends on the basis.", "CCSD(T)": "On BHandHLYP's determinant of the same state, in x2c-QZVPPall with diffuse s to f functions (on H, x2c-TZVPPall with diffuse s and p). The empty orbitals are cut to the natural ones with fillings over about 10⁻⁴, and MP2 adds the rest. The valence is correlated, with the outer core of groups 1 to 12 and the filled d shell of groups 13 and 14. It isn't extrapolated to a complete basis.", "shared_terms": "Every method's value includes the same spin–orbit shift, from two-component X2C with Boettger's screening, in a split-valence basis, with 30% exact and 70% non-collinear Slater exchange, whose spin part is scaled where a transition metal's spin would otherwise change. In tests that scaling itself lowered a state by up to 0.14 eV (2% of an ionisation energy), and which states had it isn't recorded. The shift can also miss much of a degenerate level's lowering, which matters most in small radicals of heavy metals. Adiabatic values and thresholds are for 0 K, with the same unscaled zero-point energies. Vertical ones have none. An affinity is positive where the anion lies below the neutral."}, "checks_against_measurements": ["On 24 measured vertical ionisation energies of transition metals' compounds (d⁰ and d¹⁰ halides and oxides, metallocenes and two carbonyls), ωB97M-V is off by a mean of 0.22 eV (2.3%), which passes the limit of 5% that was set beforehand, as do its trends. It had no case like this one, so this counts as unchecked.", "On 23 measured adiabatic ionisation energies of transition metals' compounds (small oxides, carbonyls, Cp compounds and three monofluorides), ωB97M-V is off by a mean of 0.22 eV (2.9%), which passes the limit of 5% that was set beforehand, as do its trends. It had no case like this one, so this counts as unchecked.", "On 36 measured adiabatic electron affinities of transition metals' compounds (mostly oxides and carbonyls, with only two halides), ωB97M-V is off by a mean of 0.20 eV (9.8%), which passes the limit of 12% that was set beforehand, as do its trends. Its mean signed error is -5.6%, and its largest is 0.82 eV. Its differences between related molecules are 32% off, and 71 of the 72 that are clearly not zero have the right sign. The other methods' mean errors are PBE0-D3(BJ) 9.5% on 36, r²SCAN-D4 10.7% on 36, B2GP-PLYP-D3(BJ) 18.5% on 36, CCSD(T) 4.9% on 30.", "On 14 measured vertical detachment energies (two thirds of them of metal halides' closed-shell anions), ωB97M-V is off by a mean of 0.13 eV (2.7%), but that is too few to judge. It gave no value for 1 more. Its mean signed error is -2.0%, and its largest is 0.22 eV. Its differences between related molecules are 17% off, and 5 of the 5 that are clearly not zero have the right sign. The other methods' mean errors are PBE0-D3(BJ) 11.1% on 14, r²SCAN-D4 15.0% on 14, B2GP-PLYP-D3(BJ) 5.4% on 14, CCSD(T) 1.2% on 14.", "On 16 measured thresholds of dissociative ionisation (of halomethanes, three hydrides and three carbonyls), ωB97M-V is off by a mean of 0.25 eV (2.1%), which passes the limit of 3% that was set beforehand, as do its trends. It had no case like this one, so this counts as unchecked.", "Vertical affinities and the other thresholds have no check of their own."], "check_of_the_search": "120 of these molecules, of up to 25 atoms, were drawn at random and calculated again from other starts, with twice the search. Of 63 main-group ones, 59 kept their ionisation energies and adiabatic affinity within 0.05 eV (about 0.5% of an ionisation energy), and in 1 a value changed by over 0.2 eV or only one search found the ion. Of 57 with a transition metal, 54 kept their ionisation energies and adiabatic affinity within 0.05 eV (about 0.5% of an ionisation energy), and in none a value changed by over 0.2 eV or only one search found the ion.", "check_in_a_second_code": "Psi4 1.11 repeated ωB97M-V's single points for 56 small molecules drawn at random, from its own first guess and with no search for the electronic state. Of 99 adiabatic ionisation energies and affinities, 88 agree within 0.02 eV (about 0.2% of an ionisation energy, or 1% of an affinity), and 9 differ by over 0.1 eV. In 8 of those Psi4's total energies are the higher, as they would be if it stopped in a higher state. The median difference is 0.3 meV. ", "doubts": ["Some of these results are doubtful; see the notes after them."], "ionisation": {"vertical_ionisation_energy": {"eV": {"ωB97M-V": 9.97, "PBE0-D3(BJ)": 9.96, "r²SCAN-D4": 9.85, "B2GP-PLYP-D3(BJ)": 11.43, "CCSD(T)": 10.26}, "agreement": "They agree on its sign, and span 1.58 eV (16% of ωB97M-V's).", "of_which_eV": {"spin–orbit": 0.01}}, "adiabatic_ionisation_energy": {"eV": {"ωB97M-V": 9.96, "PBE0-D3(BJ)": 9.95, "r²SCAN-D4": 9.87, "B2GP-PLYP-D3(BJ)": 11.36, "CCSD(T)": 10.26}, "agreement": "They agree on its sign, and span 1.49 eV (15% of ωB97M-V's).", "of_which_eV": {"zero-point": 0.0, "spin–orbit": 0.01}}, "the_ion's_relaxation_from_the_neutral's_structure_in_ωB97M-V_eV": -0.01, "the_orbital_that_is_emptied_in_ωB97M-V": {"percent_on": {"Rh 4d": 35, "Rh 5s": 31, "O 2p": 29, "beyond the free atoms' filled and partly filled shells": 5}, "rms_radius_Å": 1.5, "note": "One of the two states is a broken-symmetry singlet, which can make this orbital too local.", "without_that_electron_it_is_a": "singlet"}}, "attachment": {"vertical_electron_affinity": {"eV": {"ωB97M-V": 2.65, "PBE0-D3(BJ)": 2.5, "r²SCAN-D4": 2.42, "B2GP-PLYP-D3(BJ)": 2.3, "CCSD(T)": 2.54}, "agreement": "They agree on its sign, and span 0.35 eV (13% of ωB97M-V's).", "of_which_eV": {"spin–orbit": 0.01}}, "adiabatic_electron_affinity": {"eV": {"ωB97M-V": 2.73, "PBE0-D3(BJ)": 2.57, "r²SCAN-D4": 2.53, "B2GP-PLYP-D3(BJ)": 2.45, "CCSD(T)": 2.7}, "agreement": "They agree on its sign, and span 0.28 eV (10% of ωB97M-V's).", "of_which_eV": {"zero-point": -0.01, "spin–orbit": 0.02}}, "anion's_vertical_detachment_energy": {"eV": {"ωB97M-V": 2.8, "PBE0-D3(BJ)": 2.64, "r²SCAN-D4": 2.54, "B2GP-PLYP-D3(BJ)": 3.81, "CCSD(T)": 3.03}, "agreement": "They agree on its sign, and span 1.27 eV (45% of ωB97M-V's).", "of_which_eV": {"spin–orbit": 0.02}}, "the_ion's_relaxation_from_the_neutral's_structure_in_ωB97M-V_eV": -0.08, "the_extra_electron's_orbital_in_the_relaxed_anion_in_ωB97M-V": {"percent_on": {"Rh 5s": 40, "Rh 4d": 35, "O 2p": 22}, "rms_radius_Å": 1.6, "without_that_electron_it_is_a": "doublet"}}, "breaking": {"a_threshold_is": "The least energy that an electron has to bring, for two parts at rest in their lowest forms. An ion can appear later than that, since no barrier or rate of breaking is calculated, and attachment happens only at the molecule's resonances, which aren't calculated either. A negative threshold means that the step gives out energy. To break a bond into neutrals or an ion pair, an electron usually has to excite the molecule first, which can take several eV more than the energy given. Only the breaks that are listed were calculated, and another, such as one within a ligand or the loss of H2 or HX, may need less.", "breaks": [{"parts": [{"species": "RhO", "name": "rhodium monoxide", "spins": {"RhO": "quartet", "RhO⁺": "triplet", "RhO⁻": "triplet"}, "in_ωB97M-V_eV": {"adiabatic ionisation energy": 8.6, "adiabatic electron affinity": 1.2}}, {"species": "O", "name": "oxygen atom", "spins": {"O": "triplet", "O⁺": "quartet", "O⁻": "doublet"}, "in_ωB97M-V_eV": {"adiabatic ionisation energy": 13.79, "adiabatic electron affinity": 1.47}}], "thresholds": [{"bond dissociation energy at 0 K": "RhO2 → RhO + O", "eV": {"ωB97M-V": 3.73, "PBE0-D3(BJ)": 3.92, "r²SCAN-D4": 4.63, "B2GP-PLYP-D3(BJ)": 4.77, "CCSD(T)": 4.69}, "agreement": "They agree on its sign, and span 1.04 eV (28% of ωB97M-V's).", "of_which_eV": {"zero-point": -0.07, "spin–orbit": 0.01}}, {"dissociative ionisation": "e⁻ + RhO2 → RhO⁺ + O + 2 e⁻", "eV": {"ωB97M-V": 12.33, "PBE0-D3(BJ)": 12.66, "r²SCAN-D4": 13.46, "B2GP-PLYP-D3(BJ)": 13.45, "CCSD(T)": 13.33}, "agreement": "They agree on its sign, and span 1.13 eV (9% of ωB97M-V's).", "of_which_eV": {"zero-point": -0.06, "spin–orbit": 0.0}, "dissociation_energy_of_RhO2⁺_into_these_in_ωB97M-V_eV": 2.37}, {"dissociative ionisation": "e⁻ + RhO2 → RhO + O⁺ + 2 e⁻", "eV": {"ωB97M-V": 17.52, "PBE0-D3(BJ)": 17.75, "r²SCAN-D4": 18.32, "B2GP-PLYP-D3(BJ)": 18.42, "CCSD(T)": 18.19}, "agreement": "They agree on its sign, and span 0.90 eV (5% of ωB97M-V's).", "of_which_eV": {"zero-point": -0.07, "spin–orbit": 0.01}, "dissociation_energy_of_RhO2⁺_into_these_in_ωB97M-V_eV": 7.56}, {"dissociative attachment": "e⁻ + RhO2 → RhO⁻ + O", "eV": {"ωB97M-V": 2.54, "PBE0-D3(BJ)": 2.61, "r²SCAN-D4": 3.1, "B2GP-PLYP-D3(BJ)": 3.32, "CCSD(T)": 3.13}, "agreement": "They agree on its sign, and span 0.78 eV (31% of ωB97M-V's).", "of_which_eV": {"zero-point": -0.07, "spin–orbit": 0.0}, "dissociation_energy_of_RhO2⁻_into_these_in_ωB97M-V_eV": 5.26}, {"dissociative attachment": "e⁻ + RhO2 → RhO + O⁻", "eV": {"ωB97M-V": 2.26, "PBE0-D3(BJ)": 2.56, "r²SCAN-D4": 3.14, "B2GP-PLYP-D3(BJ)": 3.4, "CCSD(T)": 3.3}, "agreement": "They agree on its sign, and span 1.14 eV (50% of ωB97M-V's).", "of_which_eV": {"zero-point": -0.07, "spin–orbit": 0.01}, "dissociation_energy_of_RhO2⁻_into_these_in_ωB97M-V_eV": 4.99}, {"ion pair": "e⁻ + RhO2 → RhO⁺ + O⁻ + e⁻", "eV": {"ωB97M-V": 10.86, "PBE0-D3(BJ)": 11.29, "r²SCAN-D4": 11.98, "B2GP-PLYP-D3(BJ)": 12.08, "CCSD(T)": 11.94}, "agreement": "They agree on its sign, and span 1.22 eV (11% of ωB97M-V's).", "of_which_eV": {"zero-point": -0.06, "spin–orbit": 0.0}}]}], "notes": ["In ωB97M-V the lowest dissociative ionisation here is e⁻ + RhO2 → RhO⁺ + O + 2 e⁻, at 12.33 eV. It's the lowest in the other methods too.", "In ωB97M-V the lowest dissociative attachment here is e⁻ + RhO2 → RhO + O⁻, at 2.26 eV. Another is lower in r²SCAN-D4, B2GP-PLYP-D3(BJ) and CCSD(T)."]}, "structures": [{"species": "RhO2", "spin": "doublet", "⟨S²⟩_in_ωB97M-V": 0.75, "spins_relaxed": ["doublet", "quartet", "sextet"], "starts_relaxed": {"by the learned potential": 26, "by DFT": 15}, "in_ωB97X-D3(BJ)": {"parts": [{"part": "Rh", "count": 1, "Hirshfeld_charge_e": 0.61, "Hirshfeld_spin": 0.84}, {"part": "O", "count": 1, "distances_Å": {"Rh–O": 1.656}, "Hirshfeld_charge_e": -0.31, "Hirshfeld_spin": 0.22}, {"part": "O", "count": 1, "distances_Å": {"Rh–O": 1.659}, "Hirshfeld_charge_e": -0.31, "Hirshfeld_spin": -0.07}], "angles_degrees": {"O–Rh–O": [153]}, "zero_point_energy_eV": 0.12, "harmonic_wavenumbers_cm⁻¹": "192 848 894", "atoms_Å": "Rh 0.000 0.000 0.000; O 1.616 0.165 0.326; O -1.398 0.437 -0.778"}}, {"species": "RhO2⁺", "spin": "singlet", "⟨S²⟩_in_ωB97M-V": 0.52, "spins_relaxed": ["singlet", "triplet", "quintet"], "starts_relaxed": {"by the learned potential": 54, "by DFT": 21}, "in_ωB97X-D3(BJ)": {"parts": [{"part": "Rh", "count": 1, "Hirshfeld_charge_e": 1.15, "Hirshfeld_spin": 0.0}, {"part": "O", "count": 1, "distances_Å": {"Rh–O": 1.648}, "Hirshfeld_charge_e": -0.07, "Hirshfeld_spin": -0.71}, {"part": "O", "count": 1, "distances_Å": {"Rh–O": 1.648}, "Hirshfeld_charge_e": -0.07, "Hirshfeld_spin": 0.71}], "angles_degrees": {"O–Rh–O": [145]}, "zero_point_energy_eV": 0.117, "harmonic_wavenumbers_cm⁻¹": "202 829 861", "atoms_Å": "Rh 0.000 0.000 0.000; O 1.605 0.253 0.270; O -1.337 0.528 -0.805"}}, {"species": "RhO2⁻", "spin": "singlet", "spins_relaxed": ["singlet", "triplet", "quintet"], "electronic_energies_of_other_low_spins_over_this_one_eV": {"triplet": {"ωB97M-V": 0.28, "PBE0-D3(BJ)": 0.25, "r²SCAN-D4": 0.37, "B2GP-PLYP-D3(BJ)": 0.64}}, "starts_relaxed": {"by the learned potential": 58, "by DFT": 16}, "in_ωB97X-D3(BJ)": {"parts": [{"part": "Rh", "count": 1, "Hirshfeld_charge_e": -0.01}, {"part": "O", "count": 2, "distances_Å": {"Rh–O": 1.695}, "Hirshfeld_charge_e": -0.49}], "angles_degrees": {"O–Rh–O": [157]}, "zero_point_energy_eV": 0.129, "harmonic_wavenumbers_cm⁻¹": "180 928 970", "atoms_Å": "Rh 0.000 0.000 0.000; O -1.380 0.981 0.080; O 1.376 -0.695 -0.704"}}], "notes_on_the_results": {"doubts": ["ωB97M-V is 1.08 eV from CCSD(T) for e⁻ + RhO2 → RhO⁺ + O⁻ + e⁻ (and over 0.35 eV for 5 more thresholds), so the main value is unsure.", "CCSD(T) is unsure, since its triples move it by 1.33 eV for e⁻ + RhO2 → RhO⁺ + O + 2 e⁻ (and over 0.6 eV for 5 more thresholds).", "The double hybrid lies 1.46 eV outside the other functionals' range for the vertical ionisation energy (and over 0.6 eV for the anion's vertical detachment energy and the adiabatic ionisation energy). Either side may be wrong, as where one determinant describes a species badly.", "In ωB97M-V, RhO2⁺ is a mixture of spins (⟨S²⟩ is 0.52, against 0.00 for a pure singlet), and no energy is corrected for that.", "In the reference determinant of CCSD(T), RhO⁻ is a mixture of spins (⟨S²⟩ is 2.23, against 2.00 for a pure triplet), which makes CCSD(T) less sure.", "In ωB97M-V, RhO2⁺ at the neutral's structure is a mixture of spins (⟨S²⟩ is 0.53, against 0.00 for a pure singlet), and no energy is corrected for that.", "In the reference determinant of CCSD(T), RhO2 at the anion's structure is a mixture of spins (⟨S²⟩ is 1.39, against 0.75 for a pure doublet), which makes CCSD(T) and B2GP-PLYP-D3(BJ) less sure."]}, "run_times": ["search over shapes, conformers and spins, with the learned potential OrbMol-v2, 2 runs (2 to 3 atoms): 12 to 24 s each on 4 vCPUs (AMD EPYC).", "ωB97X-D3(BJ) relaxations of a neutral species, with its vibrations, and its single points in four functionals and with spin–orbit coupling, and its ions at that structure, its Hartree–Fock orbitals and its dipole in small fields, in PySCF, 3 runs (1 to 3 atoms): 36 to 611 s each on 4 vCPUs (AMD EPYC).", "CCSD(T) in a quadruple-zeta basis, in PySCF, 9 runs (2 to 3 atoms): 45 to 215 s each on 8 vCPUs (AMD EPYC, Intel Xeon).", "search over the ions' shapes, conformers and spins, with the learned potential OrbMol-v2 (3 atoms): 35 s on 4 vCPUs (Intel Xeon).", "ωB97X-D3(BJ) relaxations of a cation, with its vibrations, and its single points in four functionals and with spin–orbit coupling, in PySCF, 3 runs (1 to 3 atoms): 7 to 403 s each on 4 vCPUs (AMD EPYC).", "ωB97X-D3(BJ) relaxations of an anion, with its vibrations, and its single points in four functionals and with spin–orbit coupling, in PySCF, 3 runs (1 to 3 atoms): 10 to 453 s each on 4 vCPUs (AMD EPYC).", "CCSD(T) in a quadruple-zeta basis, in PySCF, 3 runs (1 atoms): 5 to 10 s each on 4 vCPUs (AMD EPYC).", "a repeat of two charges' ωB97M-V single points, for the orbital between them, in PySCF (3 atoms): 31 s on 4 vCPUs (AMD EPYC)."]}